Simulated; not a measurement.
{"series": "Selective deposition: each precursor, with no inhibitor, on two surfaces. The first is bare Cu(111), and the second is hydroxylated monoclinic HfO₂(-111), with 2.3 terminal OH and 2.3 bridging OH per nm²", "what_changes": "the precursor", "about": "These values are gathered from the members' own records, and the series may have further members that aren't given here. A pair of members is compared in the methods that have both. The methods disagree on it if two put it in opposite orders, each by more than any stated margin, and it's otherwise too close to tell if one is within that margin. Signs are counted likewise. A percentage is null where the mean size is within the margin. Agreement between methods doesn't show that they're right.", "quantities": [{"quantity": "log₁₀ of the precursor's uptake on the first surface over that on the second, at 250 °C", "methods_and_checks": ["Plane-wave PAW DFT, on periodic slabs. Learned potentials quenched any glass and proposed the poses and paths, and r²SCAN+rVV10 refined the lowest, so it gives the structures, bond lengths and charges. The other functionals' energies are single points on those structures, with hybrids only where the slab has a gap. A lower pose or path may exist, and only a few sorts of first reaction were searched. Rates are by transition-state theory, with the precursor at 10 Pa, and some vibrations only estimated. They can't exceed the collisions, so methods that reach that limit agree whatever their barriers. The precursor's uptake is how often an empty site gains it for at least a second. Where the bound molecule stays that long, every collision is assumed to count, less any that a calculated saddle before that state turns back. Otherwise it's the collisions times the chance of its likeliest reaction that leaves its central atom there. It has a range where a product can fall back or carry that atom off, or where the whole molecule, if it ignored its neighbours, would fill most sites but leaves within a second, as the further step that uses that state up takes a second or no time. Where r²SCAN+rVV10 has a by-product leave within that second, its calculated exit is the further step, and gives no range. A method that gives a member such a range has no value for it, so the tallies leave it out, and can overstate the agreement. An H that splits off on a metal is assumed not to return. rev-vdW-DF2 and optB88-vdW are close kin, so their agreement shows little. A star marks what is bound to the surface, and ·H a molecule or ligand that has taken up a hydrogen. This method's transition states missed our check against measurements: r²SCAN+rVV10 put 18 of 19, mostly of small molecules on silicon and metals, lower against the gas than experiments do, and was off by 0.38 eV on average (76% of their mean size, or 3.7 decades in a rate at 250 °C), and rev-vdW-DF2 by 0.30 eV (59%). A second check judged r²SCAN+rVV10's mean errors by pass marks that we fixed beforehand. Its measurements are mostly of small molecules, and its desorptions mostly of weakly bound ones, near 200 K. The 55 free-energy barriers to desorption from metals were 22% off, mostly too high, which passes, but is no better than guessing one value for all (rev-vdW-DF2 was 30% off, mostly too low, and misses). Without Au and Ag r²SCAN+rVV10's error is 32%, which would miss. The 31 on bare oxides and graphite were 18% off, which passes (rev-vdW-DF2 was 29% off, and misses). The 20 prefactors of desorption were 1.5 decades off, mostly too high, which only just passes, but is no better than guessing one value for all. The 16 free-energy barriers to a first reaction on metals were 26% off, mostly too low, which misses (rev-vdW-DF2 was 26% off, mostly too low, and misses). The 14 free-energy barriers to a layer's decomposition on metals were 51% off, mostly too high, which misses, and is no better than guessing one value for all (rev-vdW-DF2 was 50% off, and misses). The worst was four times too high, in a perfect layer that left its fragments no free site, and 3 more layers gave no value. The 10 chances that a precursor reacts at a collision were 4.2 decades off, too high in 8, which misses, and is no better than guessing one value for all (rev-vdW-DF2 was 4.0 decades off, too high in 8, and misses). About half of those references are our estimates from the dose that saturates a face, whereas the calculation is for its best site. The 12 chances that H₂ or CH₄ reacts at a collision with a metal were 1.6 decades off, too high in 12, which passes (rev-vdW-DF2 was 1.0 decades off, too high in 10, and passes). The 43 full layers' densities were 27% off, which misses. On metals the outcome was right for 42 of 43 molecules that react on heating, and 18 of 27 that leave whole, which misses. Another 5 of its slowest cases hadn't ended. No rate was checked for a precursor of Mo, Ru or Hf, on a native oxide, or for any precursor on a layer. Such calculations failed our test of whether they predict a measured selectivity. A kinetic rule, which we fixed beforehand, turned their energies into a call of growth on one surface, on the other, or with no selectivity. It was right for 22 of 50 published cases (44%), where always saying “no selectivity” is right for 25. Of the 25 selective cases it got 6 and had 3 backwards, and it called 9 of the other 25 selective. Where all the functionals agreed it was right for 19 of 38. On 24 further cases it got 11, as does that same guess. This tests the slabs, the energies and that rule together, and says nothing of any one energy's accuracy. The simpler comparisons of rates that are given here weren't tested themselves, and neither they nor the methods' agreement should be read as a forecast of whether or where a film grows. Each surface is one small, ideal patch, which is taken to stay as it is. A rate is that of the most reactive site that was found, however scarce, so a face with few such sites can seem as reactive as one with many. Steps, grain boundaries, dirt, later reactions, the precursor's decomposition in the gas and the growth of nuclei are left out, so a ratio of first steps' rates isn't a film's selectivity."], "members": [{"member": "HfCl₄ [hafnium tetrachloride]", "note": "By r²SCAN+rVV10, on Cu(111) the precursor is taken up by reacting (HfCl₄ → HfCl₃* + Cl*), at about 10^-1 s⁻¹, or at about 10^4 s⁻¹ if that product, which can fall back, is used up at once. On crystalline HfO₂ the precursor binds by 3.0 eV and stays, and is assumed to be taken up at every collision, which is an upper limit, as any barrier on its way in is left out. Its calculated uptake is left undecided between the two by all 3 methods."}, {"member": "HfCp(NMe₂)₃ [(cyclopentadienyl)tris(dimethylamido)hafnium]", "note": "By r²SCAN+rVV10, on Cu(111) the precursor is taken up by reacting (HfCp(NMe₂)₃ → C₁₁H₂₂HfN₃* + H*, by C–H scission), at about 10^4 s⁻¹. On Cu(111) that holds only if the H that it loses doesn't return, which is unlikely unless it reacts further, as the step is uphill in free energy even with that H gone as H₂. On crystalline HfO₂ the precursor is taken up by reacting (O–H* + HfCp(NMe₂)₃ → O–Hf(C₅H₅)(NMe₂)₂* + HNMe₂), at about 10^4 s⁻¹. Its calculated uptake is within tenfold on the two by r²SCAN+rVV10 and optB88-vdW, but at least tenfold faster on crystalline HfO₂ by rev-vdW-DF2. It's over 1 s⁻¹ on both by all 3 methods. Its binding on Cu(111) has these doubts. The bound molecule comes within 2.3 Å of its periodic image, so its energy includes that contact. Its reaction on crystalline HfO₂ has these doubts. Another proposed path, which might be lower, came to nothing in DFT.", "r²SCAN+rVV10": -0.1, "rev-vdW-DF2": -2.4, "optB88-vdW": -0.8}]}, {"quantity": "the precursor's binding energy on the first clean surface less that on the second, in eV, which is negative where the first binds it more strongly", "methods_and_checks": ["Plane-wave PAW DFT, on periodic slabs. Learned potentials quenched any glass and proposed the poses and paths, and r²SCAN+rVV10 refined the lowest, so it gives the structures, bond lengths and charges. The other functionals' energies are single points on those structures, with hybrids only where the slab has a gap. A lower pose or path may exist, and only a few sorts of first reaction were searched. This method's transition states missed our check against measurements: r²SCAN+rVV10 put 18 of 19, mostly of small molecules on silicon and metals, lower against the gas than experiments do, and was off by 0.38 eV on average (76% of their mean size, or 3.7 decades in a rate at 250 °C), and rev-vdW-DF2 by 0.30 eV (59%). A second check judged r²SCAN+rVV10's mean errors by pass marks that we fixed beforehand. Its measurements are mostly of small molecules, and its desorptions mostly of weakly bound ones, near 200 K. The 55 free-energy barriers to desorption from metals were 22% off, mostly too high, which passes, but is no better than guessing one value for all (rev-vdW-DF2 was 30% off, mostly too low, and misses). Without Au and Ag r²SCAN+rVV10's error is 32%, which would miss. The 31 on bare oxides and graphite were 18% off, which passes (rev-vdW-DF2 was 29% off, and misses). The 20 prefactors of desorption were 1.5 decades off, mostly too high, which only just passes, but is no better than guessing one value for all. The 16 free-energy barriers to a first reaction on metals were 26% off, mostly too low, which misses (rev-vdW-DF2 was 26% off, mostly too low, and misses). The 14 free-energy barriers to a layer's decomposition on metals were 51% off, mostly too high, which misses, and is no better than guessing one value for all (rev-vdW-DF2 was 50% off, and misses). The worst was four times too high, in a perfect layer that left its fragments no free site, and 3 more layers gave no value. The 10 chances that a precursor reacts at a collision were 4.2 decades off, too high in 8, which misses, and is no better than guessing one value for all (rev-vdW-DF2 was 4.0 decades off, too high in 8, and misses). About half of those references are our estimates from the dose that saturates a face, whereas the calculation is for its best site. The 12 chances that H₂ or CH₄ reacts at a collision with a metal were 1.6 decades off, too high in 12, which passes (rev-vdW-DF2 was 1.0 decades off, too high in 10, and passes). The 43 full layers' densities were 27% off, which misses. On metals the outcome was right for 42 of 43 molecules that react on heating, and 18 of 27 that leave whole, which misses. Another 5 of its slowest cases hadn't ended. No rate was checked for a precursor of Mo, Ru or Hf, on a native oxide, or for any precursor on a layer. These are calculated steps on ideal slabs, and no forecast of whether or where a film grows, even where the methods agree. A rule that we built on such steps called 22 of 50 published cases of selective deposition rightly (44%), where always saying “no selectivity” gets 25."], "members": [{"member": "HfCl₄ [hafnium tetrachloride]", "r²SCAN+rVV10": 1.8, "rev-vdW-DF2": 1.76, "optB88-vdW": 1.89}, {"member": "HfCp(NMe₂)₃ [(cyclopentadienyl)tris(dimethylamido)hafnium]", "note": "Its binding on Cu(111) has these doubts. The bound molecule comes within 2.3 Å of its periodic image, so its energy includes that contact.", "r²SCAN+rVV10": 0.13, "rev-vdW-DF2": 0.27, "optB88-vdW": 0.39}]}]}